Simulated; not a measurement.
{"formula": "Ca4Au", "space_group": "Pm-3m", "property": "relaxed structure and formation energy", "method": {"name": "r²SCAN", "program": "dft", "known_error": "On alloys and other crystals with few anions or none in our tests, it missed measured formation enthalpies by 0.05 eV per atom and volumes by 1.5% on average. Its competing phases and elements may have used any of our builds. Put on one zero, their energies agreed within 0.13 meV per atom in nine of ten, but about one magnetic run in fifty ended in another state."}, "notes": ["A learned potential took the relaxation's first steps, and DFT finished it. No distortion of lower symmetry was looked for, except any that an order of spins or orbitals brings, so the crystal may be unstable against one.", "The values with spin–orbit coupling rest on a further run, with no atom moved and the spins started along c. All the others leave it out.", "The hull is built from a list of measured and predicted phases of these elements, in the same method. Most of those were relaxed by a learned potential and then loosely by DFT, which in a few left the potential's cell as it was.", "In our tests the cohesive energies of 22 transition metals missed by 0.4 eV per atom on average, and a compound carries its elements' errors in proportion.", "The states at the Fermi level are averaged over about 0.1 eV.", "A label such as Ca1 counts that element's sites, in the structure's order.", "The formation energy is relative to fcc Ca and fcc Au.", "Our list of phases has no other structure of this formula, so none was compared."], "caution": "Some of these results are doubtful; see the notes after them.", "values": {"formation_energy_eV_per_atom": -0.339, "energy_above_hull_meV_per_atom": 62, "cohesive_energy_eV_per_atom": 2.69, "band_gap_eV": 0.0, "states_at_fermi_level_per_eV_per_atom": 0.61, "unenhanced_sommerfeld_coefficient_mJ_per_K2_per_mol_of_atoms": 1.43, "density_g_per_cm3": 3.05, "volume_Å3_per_atom": 38.91, "magnetic_order": "ferromagnetic", "kind_of_order_is_decided_in_this_method": false, "net_moment_μB_per_formula_unit": 0.16, "formation_energy_with_spin_orbit_eV_per_atom": -0.349, "band_gap_with_spin_orbit_eV": 0.0, "dimensions_of_bonding": 3, "is_polar": false, "nearest_neighbours_Å": {"Ca–Au": 2.9, "Ca–Ca": 4.1}, "neighbours": {"Ca1": "12 Ca at 4.10 Å [cuboctahedron]", "Ca2": "2 Au at 2.90 Å (180° apart) and 12 Ca at 4.10 Å", "Au": "6 Ca at 2.90 Å [octahedron]"}, "lowest_mixture_of_other_formulas": [{"formula": "Ca5Au2", "space_group": "C2/c", "share_of_atoms": 0.7, "formation_energy_eV_per_atom": -0.573, "structure_is_from": "the Materials Project"}, {"formula": "Ca", "share_of_atoms": 0.3}], "energy_above_that_mixture_meV_per_atom": 62}, "structure": {"cell": {"a": 5.794}, "sites": [["Ca", "1a", 0, 0, 0], ["Ca", "3c", 0, 0.5, 0.5], ["Au", "1b", 0.5, 0.5, 0.5]], "relaxed_in": "r²SCAN", "before_relaxation": {"source": "a calculated one from the Alexandria database", "space_group": "Pm-3m", "cell": {"a": 5.796}, "sites": [["Ca", "1a", 0, 0, 0], ["Ca", "3c", 0, 0.5, 0.5], ["Au", "1b", 0.5, 0.5, 0.5]]}}, "notes_on_the_results": {"notes": ["The magnetic order is undecided, since no order with opposed spins was tried. DFT often gives a metal weak moments that the real one lacks, so this one's may not be real.", "Its states at the Fermi level have no value with spin–orbit coupling, since the ground state and the further runs with it and without it don't all have the same net moment, which may or may not be the coupling's doing."]}, "run_times": {"relaxation_and_ground_state": ["The learned potential PET-MAD, first guess at the structure, which DFT may not use (5 atoms): 7 s on 4 vCPUs (AMD EPYC).", "r²SCAN single point, 4 runs (5 atoms): from 9 s (256 k-points, light settings) to 24 s (256 k-points, spin-polarised, light settings) on 4 vCPUs (Intel Xeon), summing to 62 s.", "r²SCAN relaxation, 2 runs (5 atoms, 4 steps): 22 s (500 k-points) and 38 s (256 k-points, spin-polarised) on 4 vCPUs (Intel Xeon).", "r²SCAN relaxation (5 atoms, 500 k-points, spin-polarised, 3 steps): 14 s on 16 vCPUs (Intel Xeon).", "r²SCAN single point with band energies (5 atoms, 500 k-points, bands at 55 k-points, spin-polarised): 38 s on 4 vCPUs (Intel Xeon).", "r²SCAN single point with density of states (5 atoms, 5×5×5 k-mesh, 10×10×10 k-mesh for the density of states, spin-polarised): 25 s on 4 vCPUs (Intel Xeon).", "r²SCAN+SOC single point with density of states (5 atoms, 5×5×5 k-mesh, 10×10×10 k-mesh for the density of states): 17 s on 16 vCPUs (Intel Xeon).", "Together these used 21 vCPU-minutes."]}}